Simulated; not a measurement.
{"formula": "HfZrAuZn", "space_group": "Amm2", "property": "plasma frequency and Fermi velocity", "method": {"name": "r²SCAN", "program": "The DFT code and BoltzTraP2 26.3.1", "known_error": "In our tests on 28 metals, its plasma frequencies missed the measured ones by 13% in the median and were mostly too high, most of all in the magnets Fe and FeSn, at 1.7 and 2.6 times the measured."}, "notes": ["BoltzTraP2 interpolated the bands from 428 irreducible k-points. The sums over the Fermi surface are at 300 K, without spin–orbit coupling. The plasma frequency is Drude's, unscreened. All electrons are taken to have one mean free path λ, which isn't calculated. Correlations that make electrons heavier are left out."], "values": {"plasma_frequency_eV": 3.8, "rms_fermi_velocity_1e5_m_per_s": 3.58, "resistivity_times_mean_free_path_1e-16_ohm_m2": 12.9, "lowest_plasma_frequency_eV": 2.55, "highest_plasma_frequency_eV": 4.33, "resistivity_times_mean_free_path_along_best_axis_1e-16_ohm_m2": 9.5, "resistivity_times_mean_free_path_along_worst_axis_1e-16_ohm_m2": 29.1}, "structure": {"cell": {"a": 4.214, "b": 3.371, "c": 10.828}, "sites": [["Hf", "2a", 0, 0, 0], ["Zr", "2b", 0.5, 0, 0.3204], ["Au", "2b", 0.5, 0, 0.5905], ["Zn", "2a", 0, 0, 0.7381]], "relaxed_in": "r²SCAN", "starting_structure": "a calculated one from the Alexandria database"}, "ground_state": {"method": "r²SCAN", "program": "dft", "energy_above_hull_meV_per_atom": 71, "magnetic_order": "none"}, "notes_on_the_results": {"notes": ["The plasma frequency is 4.33 eV along a, 4.26 along b and 2.55 along c, with a root mean square of 3.80. On their own k-mesh, these sums have 0.83 states per eV and atom at the Fermi level.", "The resistivity times λ is 9.50 × 10⁻¹⁶ Ω m² along a, 10.7 along b and 29.1 along c, with a harmonic mean of 12.9."]}, "run_times": {"this_property": ["r²SCAN single point with band energies, 3 runs (4 atoms, 576 k-points): from 18 s (bands at 192 k-points) to 26 s (bands at 320 k-points) on 4 vCPUs (AMD EPYC), summing to 68 s.", "BoltzTraP2, band interpolation and Boltzmann transport, 2 runs (4 atoms, 4 bands): 4 s (192 irreducible k-points) and 5 s (428 irreducible k-points) on 4 vCPUs (Intel Xeon).", "Together these used 5.1 vCPU-minutes."]}}